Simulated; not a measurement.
{"formula": "LiTl3Pa2Se6", "space_group": "C2/m", "property": "refractive index and optical absorption", "method": {"name": "r²SCAN+rVV10 by independent particles, moved to HSE06's gap, without excitons, local fields, phonons or spin–orbit coupling", "program": "dft", "known_error": "We have no test on magnets, and in our tests on 54 other crystals with direct gaps over 1.2 eV, it missed the refractive index measured below the gap by 3% on average."}, "notes": ["Spin–orbit coupling, which is left out, splits a partly filled f shell, and may change the gap and this spectrum markedly.", "The onsets share the error of HSE06's gap. We have no test on such magnets, and in our tests on four magnetic dioxides of actinides HSE06 missed the measured gap by 0.3 eV on average.", "The remaining notes are on the crystal's structure and ground state.", "Few compounds of Pa have been made, so a missing competing phase is likelier than usual.", "A partly filled 5f shell has several states in r²SCAN, and a calculation can end in one that is up to 0.1 eV per atom above the lowest, with another gap and another ranking of the magnetic orders.", "r²SCAN puts the filled 5f levels of protactinium too high and the empty ones too low, so the real gap may be much wider than r²SCAN's.", "The ground state's band edges weren't searched for again with spin–orbit coupling, so its gap with that may be too wide. The ground state's two gaps alone don't show whether spin–orbit coupling has inverted the bands.", "With spin–orbit coupling a gap in r²SCAN+rVV10 is usually too narrow, unless the bands are inverted, so it needn't be nearer the real one than the gap without.", "r²SCAN+rVV10 can choose the wrong magnetic order, or give one to a crystal that really has none."], "caution": "Some of these results are doubtful; see the notes after them.", "structure": {"cell": {"a": 19.593, "b": 4.215, "c": 8.996, "beta": 111.03}, "sites": [["Li", "2a", 0, 0, 0], ["Tl", "2c", 0, 0, 0.5], ["Tl", "4i", 0.3442, 0, 0.1734], ["Pa", "4i", 0.34, 0, 0.685], ["Se", "4i", 0.1622, 0, 0.1024], ["Se", "4i", 0.1776, 0, 0.5513], ["Se", "4i", 0.4874, 0, 0.7721]], "relaxed_in": "r²SCAN+rVV10", "starting_structure": "a calculated one from the Alexandria database"}, "values": {"refractive_index_at_long_wavelengths": 2.54, "electronic_permittivity": 6.47, "refractive_index_at_589_nm": 2.73, "refractive_index_at_589_nm_by_polarisation": {"nearly perpendicular to the ab plane": 2.67, "at 10° from b": 2.7, "at 4° from a": 2.81}, "birefringence_at_long_wavelengths": 0.12, "birefringence_at_589_nm": 0.134, "abbe_number": null, "onset_of_direct_absorption_at_1_per_μm_eV": 2.29, "onset_above_band_gap_eV": 0.3, "onset_of_direct_absorption_at_10_per_μm_eV": 4.0, "direct_absorption_at_589_nm_per_μm": 0, "efficiency_of_an_ideal_solar_cell_0.5_μm_thick_by_direct_absorption_percent": 13.9}, "ground_state": {"method": "r²SCAN+rVV10", "program": "dft", "energy_above_hull_meV_per_atom": 42, "magnetic_order": "antiferromagnetic"}, "notes_on_the_results": {"notes": ["Every transition is moved up by 1.63 eV, which makes the least direct gap 2.14 eV, as in HSE06. The band gap in HSE06 is 1.99 eV, and without phonons nothing is absorbed between the two.", "The transition across r²SCAN+rVV10's least direct gap is forbidden or nearly so: its Kane energy 2|p|²/m is under 0.01 eV. The first transition at that point whose mean Kane energy is 1 eV or more lies 2.51 eV higher.", "Some polarisation reaches 1 per μm at 2.22 eV, and at 2.37 eV all of them do, a spread of 0.15 eV. The first polarisation lies at 41° from a and the last at 28° from c, 90° apart.", "Up to 9 eV, the mean ε₂, smoothed by 0.1 eV, has peaks of 0.73 at 2.5 eV and 13 at 6.1 eV.", "The mean index rises by 0.0652 from 656 to 486 nm, for an Abbe number of 26.5, which doesn't count, since the crystal absorbs at or near those wavelengths.", "Sunlight (AM1.5G) offers 14.7 mA/cm² above the band gap of 1.99 eV, of which a film 500 nm thick on a mirror, with no reflection at its front, absorbs 9.0 by direct transitions. With only the radiative loss of a perfect absorber with that gap, a film's efficiency would be 13.9%. That is as uncertain as the absorption near the edge.", "The shift exceeds the gap that it corrects, so the strength of the absorption near the edge is uncertain. Where that absorption is strong, the index is uncertain too, even at long wavelengths. In a magnet one shift for all transitions is crude, and those within an ion's own shell, which colour many such crystals, are missing. With Tl and Pa, spin–orbit coupling could lower the edge by anything from almost nothing to about 1.2 eV, and no value from this spectrum is corrected for that. If p, d or f levels of Tl and Pa form a band edge, spin–orbit coupling mixes them, which can brighten a weak or forbidden transition, though not one that parity forbids, and can shrink the spread between polarisations. r²SCAN+rVV10 misplaces the f levels of Pa, so the transitions from or to them are unreliable.", "The remaining notes are on the crystal's structure and ground state.", "The ground state's moments on protactinium are the spins alone, without the orbital moments that spin–orbit coupling brings. The real moments on protactinium, and their order, may be quite different, or they may vanish.", "Against the structure on which the magnetic orders were first compared, the lowest one's relaxation strains the crystal by up to 2.8% and shifts atoms by up to 0.05 Å."]}, "run_times": {"this_property": ["HSE06 single point with band energies, 2 runs (24 atoms, 12 k-points, bands at 6 k-points, spin-polarised): 19 to 47 min each on 32 vCPUs (Intel Xeon).", "PBEsol+U single point, 2 runs (24 atoms, 6 k-points, spin-polarised): 28 s to 11 min each on 4 vCPUs (Intel Xeon).", "PBEsol+U search for the lowest filling of the orbitals (24 atoms, 6 k-points, spin-polarised, light settings): 8.7 min on 4 vCPUs (Intel Xeon).", "r²SCAN+rVV10 single point with independent-particle optics, with its SCF unconverged, 2 runs (24 atoms, 144 k-points, spin-polarised): 14 min (1 k-point for the optics, 86 empty bands) and 38 min (170 empty bands) on 16 vCPUs (Intel Xeon).", "r²SCAN+rVV10 single point with independent-particle optics, 2 runs (24 atoms, 144 k-points, spin-polarised): 27 min (1 k-point for the optics, 86 empty bands) and 2.2 h (170 empty bands, k·p interpolation between the k-points) on 32 vCPUs (Intel Xeon).", "Together these used 136 vCPU-hours."]}}